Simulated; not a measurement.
{"what": "The passage of one Cd atom through monolayer 1T-SnS₂ with two S vacancies, one in each face and as close as they can be.", "series": ["Metals through monolayer 1T-SnS₂ with two S vacancies, one in each face and as close as they can be (the metal changes)", "Cd through openings in monolayer 1T-SnS₂ (the opening changes)", "Cd through sheets with two chalcogen vacancies, one in each face and as close as they can be (the sheet changes)"], "method": "Plane-wave PAW DFT in our DFT code, with a smooth cutoff about 390 eV, Gaussian smearing of 0.01 eV, a dipole correction and a search for lower electronic states at each minimum and top. Structures, and every value that names no other method, are from r²SCAN+rVV10 on Γ alone, at its own lattice constant. The values of HSE06+rVV10, rev-vdW-DF2, RPBE are single points at those structures, and not their own minima or saddles. HSE06's rVV10 has our DFT code's own fitted damping. RPBE has no dispersion. Each value under energies includes the change that r²SCAN+rVV10 gave on a Γ-centred 3×3 k-mesh. The periodic cell is neutral, with one guest, and the sheet free-standing, with no substrate, metal film or field. Energies are static, with no zero-point or thermal terms, and with collinear spin and no spin–orbit coupling.", "search": "The learned potential PET-MAD-S 1.6 proposed the structures: it dropped the atom on up to ten spots of each face (or of one, where they're alike) and put it at 16 random places in the sheet, all within 3.4 Å of the defect's middle, and relaxed 10 ways through, of which 2 had their minima relaxed in DFT. The minima and tops given here were then relaxed in r²SCAN+rVV10, with every atom free and the cell fixed, the tops by a climbing elastic band. The atom was also dropped into the widest channel in r²SCAN+rVV10 itself. The path is the lowest over all those hops, which may be joined through copies by symmetry. Hops that looked far lower than the highest weren't climbed. No path was tried on which the atom stays behind in place of one of the sheet's, so a lower route may exist. The landings and the path were chosen on the coarser k-mesh. In choosing the deepest minimum, one more within 0.15 eV of the lowest was also compared on the finer one.", "lab_check": "The barriers are unchecked, as we found no measured one for a metal's passage through a known opening. Against related measurements, mostly on supported sheets or bulk crystals, r²SCAN+rVV10 missed two of our marks. Taking a top under the free atom's energy plus 0.3 eV as passable, it gave 4 of 5 reported outcomes (3 of them inferred with DFT's help), but not the only one that was blocked, Au at bilayer silica. For K on graphene it gave a binding 46% (0.46 eV) stronger, and a height just over 7% lower, than those on graphite, against marks of 25% and 7%. It met our marks on 6 bond lengths in graphene's holes (1.2% off on average; 4 are EXAFS fits of N-doped carbon powders) and on adatoms' sites and magnetism (5 of 6 right, but not Co's site).", "known_errors": "The search can miss a lower path or minimum. A second one, with other random starts and twice the effort, moved 5 of 58 random cases' barriers by over 0.1 eV: one down by 0.4 eV (53%), and four up by 8 to 14%. Another learned potential led DFT to a barrier over 0.1 eV lower in 2 of 27 (by 4 to 5%), and to such a deeper minimum in 1 of 28 (by 7% of its binding). Cells about twice as large moved 10 barriers by 0.05 eV on average (1.5% of their mean, but 45% of the smallest), and their binding energies by up to 7%, though the cases that depend most on the k-mesh weren't among them. In 4 cases VASP, on the same structures, differed by up to 0.02 eV in the barrier (at most 8%) and up to 0.13 eV in the binding energy (29% of that one).", "definitions": "A minimum counts if the guest has pulled none of the sheet's atoms from its place and lies within 4.2 Å of the defect's axis, or else only where no other was found. A landing is the lowest such one that an atom dropped from that side relaxed into, which can lie within the sheet, or at which the proposed paths stopped at over 2.0 Å from the middle on that side, if the way from there has the same top. A barrier is the path's top over that landing, so it leaves out the energy to get away again afterwards. The binding energy is the free atom's and the empty sheet's, less that of the deepest minimum that counts, which needn't lie on the path. A height is over the sheet's middle plane, as that lies about the atom. The solid metal is hcp Cd. An atom is out of its place if it has lost over half of its bonds or, except at a landing, if the guest has taken its site. Such exchanges weren't searched for, and can lie much deeper.", "empty_sheet": {"cell": "Sn16S30", "unstrained_lattice_constant_A": 3.655, "faces_are_alike": true, "widest_straight_channel_radius_to_the_nuclei_A": 2.09, "cell_moment_muB": {"r²SCAN+rVV10": 0.0, "HSE06+rVV10": 0.0, "rev-vdW-DF2": 0.0, "RPBE": 0.0}, "highest_filled_and_lowest_empty_level_from_the_upper_vacuum_eV": {"r²SCAN+rVV10": [-6.17, -5.03], "HSE06+rVV10": [-6.42, -4.85]}, "about": "This is the lowest form that was found from starts near the plain cut. One whose atoms have hopped to other sites could be lower.", "largest_move_as_the_opening_relaxed_A": 0.64}, "free_atom_moment_muB": {"r²SCAN+rVV10": 0.0, "HSE06+rVV10": 0.0, "rev-vdW-DF2": 0.0, "RPBE": 0.0}, "energies": {"barrier_from_above_eV": {"r²SCAN+rVV10": 0.75, "HSE06+rVV10": 0.61, "rev-vdW-DF2": 0.79, "RPBE": 0.69}, "binding_energy_eV": {"r²SCAN+rVV10": 0.79, "HSE06+rVV10": 0.73, "rev-vdW-DF2": 0.34, "RPBE": -0.28}, "top_over_the_free_atom_eV": {"r²SCAN+rVV10": -0.04, "HSE06+rVV10": -0.12, "rev-vdW-DF2": 0.45, "RPBE": 0.97}, "deepest_minimum_over_the_solid_metal_eV": {"r²SCAN+rVV10": 0.54}, "top_over_the_solid_metal_eV": {"r²SCAN+rVV10": 1.29}, "deepest_minimum_over_an_adatom_on_the_perfect_sheet_eV": {"r²SCAN+rVV10": -0.52, "HSE06+rVV10": -0.48, "rev-vdW-DF2": -0.29, "RPBE": -0.33}, "top_over_an_adatom_on_the_perfect_sheet_eV": {"r²SCAN+rVV10": 0.23, "HSE06+rVV10": 0.13, "rev-vdW-DF2": 0.5, "RPBE": 0.36}}, "rates": {"about": "log₁₀ of the passages a second of an atom at the upper landing, by Arrhenius's law with an assumed, and not calculated, attempt frequency of 10¹³ per second. It leaves out getting away on the far side, and the atom's leaving by easier ways.", "at_100_C": {"r²SCAN+rVV10": 2.9, "HSE06+rVV10": 4.8, "rev-vdW-DF2": 2.3, "RPBE": 3.7, "spread_in_decades": 2.4}, "at_400_C": {"r²SCAN+rVV10": 7.4, "HSE06+rVV10": 8.4, "rev-vdW-DF2": 7.1, "RPBE": 7.8, "spread_in_decades": 1.3}}, "landing_from_above": {"nearest_neighbours_A": {"S": [2.63, 2.77], "Sn": [2.9, 2.95, 3.06]}, "guest_hirshfeld_moment_muB": 0.0, "guest_bader_charge_e": 0.55, "largest_move_of_a_sheet_atom_A": 0.74, "cell_moment_muB": {"r²SCAN+rVV10": 0.0, "HSE06+rVV10": 0.0, "rev-vdW-DF2": 0.0, "RPBE": 0.0}, "highest_filled_and_lowest_empty_level_from_the_upper_vacuum_eV": {"r²SCAN+rVV10": [-5.78, -4.84], "HSE06+rVV10": [-5.98, -4.67]}}, "top_of_the_path": {"height_A": -0.21, "nearest_neighbours_A": {"S": [2.51], "Sn": [2.67, 2.7]}, "guest_hirshfeld_moment_muB": 0.0, "guest_bader_charge_e": 0.52, "sheet_bonds_opened": ["S–Sn from 2.74 to 3.58 Å", "S–Sn from 2.51 to 3.17 Å", "S–Sn from 2.63 to 3.76 Å"], "sheet_bonds_made": ["S–Sn from 2.97 to 2.46 Å"], "largest_move_of_a_sheet_atom_A": 1.08, "cell_moment_muB": {"r²SCAN+rVV10": 0.0, "HSE06+rVV10": 0.0, "rev-vdW-DF2": 0.0, "RPBE": 0.0}, "highest_filled_and_lowest_empty_level_from_the_upper_vacuum_eV": {"r²SCAN+rVV10": [-6.08, -4.9], "HSE06+rVV10": [-6.36, -4.73]}, "energy_of_bending_the_sheet_alone_eV": 3.14}, "path": {"about": "From above to below, in r²SCAN+rVV10, without the finer mesh. Energies count from the landing from above, and the images' include the smearing's entropy.", "steps": [{"minimum_eV": 0.0, "nearest_neighbours_A": {"S": [2.63, 2.77], "Sn": [2.9, 2.95, 3.06]}}, {"hop": "climbed", "top_eV": 0.75, "images_height_A": [1.81, 1.5, 0.78, -0.21, -1.05, -1.78, -2.22, -2.39, -2.18], "images_eV": [0.0, 0.19, 0.54, 0.75, 0.58, 0.63, 0.57, 0.26, 0.12], "images_cell_moment_muB": [0, 0, 0, 0, 0, 0, 0, 0, 0]}, {"minimum_eV": 0.12, "height_A": -2.18, "nearest_neighbours_A": {"Sn": [3.11, 3.12, 3.34]}}, {"hop": "climbed", "top_eV": "at one of its ends", "images_height_A": [-2.18, -2.14, -2.11, -2.07, -1.99, -1.92, -1.88, -1.84, -1.81], "images_eV": [0.12, 0.12, 0.12, 0.11, 0.09, 0.05, 0.03, 0.01, 0.0], "images_cell_moment_muB": [0, 0, 0, 0, 0, 0, 0, 0, 0]}, {"minimum_eV": 0.0, "nearest_neighbours_A": {"S": [2.63, 2.77], "Sn": [2.9, 2.95, 3.06]}}], "crosses_this_far_from_the_axis_A": 1.2, "higher_paths_tops_eV": [0.94]}, "structures": {"about": "Cartesian positions in Å, from r²SCAN+rVV10, of the guest and of 24 of the sheet's atoms about its way.", "cell": [[14.62, 0.0, 0.0], [-7.31, 12.662, 0.0], [0.0, 0.0, 17.0]], "empty": ["Sn -0.93 1.43 -0.62", "Sn -2.73 4.71 -0.12", "S -0.83 3.43 1.08", "S -2.94 2.68 -1.66", "Sn 2.73 -4.71 0.12", "Sn 0.93 -1.43 0.62", "S 2.94 -2.68 1.66", "S 0.83 -3.43 -1.08", "Sn 2.96 1.70 -0.58", "S 4.48 0.63 1.28", "S 2.75 -0.53 -1.54", "Sn 0.91 4.70 -0.26", "S 2.71 3.53 1.17", "S 1.10 2.77 -1.89", "Sn 4.54 -1.55 -0.04", "S -4.83 -2.78 1.72", "Sn -4.54 1.55 0.04", "S -2.75 0.53 1.54", "S -4.48 -0.63 -1.28", "S -4.50 3.69 1.45", "Sn -0.91 -4.70 0.26", "Sn -2.96 -1.70 0.58", "S -1.10 -2.77 1.89", "S -2.71 -3.53 -1.17"], "landing_from_above": ["Cd 0.01 0.81 1.37", "Sn -0.84 1.68 -1.31", "Sn -2.75 4.77 -0.24", "S -0.85 3.39 0.86", "S -3.05 2.80 -1.84", "Sn 2.75 -4.76 0.06", "Sn 0.97 -1.63 0.14", "S 2.79 -2.68 1.57", "S 0.84 -3.70 -1.31", "Sn 2.64 1.57 0.01", "S 4.56 0.52 1.53", "S 2.78 -0.59 -1.47", "Sn 0.96 4.78 -0.30", "S 2.65 3.84 1.38", "S 1.18 2.98 -2.03", "Sn 4.56 -1.55 0.04", "S -4.79 -2.77 1.76", "Sn -4.52 1.58 -0.02", "S -2.59 0.49 1.59", "S -4.40 -0.62 -1.21", "S -4.43 3.68 1.37", "Sn -0.92 -4.77 0.24", "Sn -2.87 -1.75 0.65", "S -1.02 -2.82 1.89", "S -2.69 -3.51 -1.16"], "top_of_the_path": ["Cd -1.18 -0.33 -0.32", "Sn -0.80 2.06 -1.43", "Sn -2.73 4.79 -0.28", "S -0.85 3.40 0.75", "S -3.07 2.89 -1.99", "Sn 2.78 -4.80 0.09", "Sn 1.15 -1.70 -0.21", "S 2.75 -2.61 1.45", "S 0.80 -3.89 -1.26", "Sn 2.57 1.55 -0.11", "S 4.54 0.48 1.38", "S 2.85 -0.80 -1.75", "Sn 0.97 4.85 -0.38", "S 2.59 3.84 1.31", "S 1.08 3.24 -2.33", "Sn 4.61 -1.56 -0.12", "S -5.02 -2.85 2.00", "Sn -4.63 1.56 -0.20", "S -2.66 0.32 1.59", "S -4.49 -0.54 -1.40", "S -4.40 3.57 1.29", "Sn -0.88 -4.78 0.54", "Sn -2.80 -2.07 1.59", "S -0.83 -3.07 2.44", "S -2.61 -3.23 -0.65"]}, "run_times": ["relaxation with r²SCAN+rVV10 in our DFT code (3 atoms): 7 s on 8 vCPUs (AMD EPYC).", "starting structures, relaxed by the learned potential PET-MAD-S 1.6 (46 atoms): 40 s on 4 vCPUs (AMD EPYC).", "r²SCAN+rVV10 relaxations in our DFT code, with searches for lower electronic states, 23 runs (46 to 47 atoms): 23 to 316 s each on 16 vCPUs (AMD EPYC, AMD EPYC 9755, Intel Xeon).", "a search for resting places and paths, by the learned potential PET-MAD-S 1.6 (47 atoms): 300 s on 8 vCPUs (Intel Xeon).", "r²SCAN+rVV10 climbing elastic band in our DFT code, with a search for lower electronic states at its top, 3 runs (47 atoms): 142 to 373 s each on 16 vCPUs (AMD EPYC, AMD EPYC 9755, Intel Xeon).", "single points in our DFT code, with searches for lower electronic states, by r²SCAN+rVV10, rev-vdW-DF2, RPBE, 5 runs (1 to 47 atoms): 16 to 193 s each on 16 vCPUs (AMD EPYC, AMD EPYC 9755, Intel Xeon 6975P-C).", "HSE06+rVV10 single point in our DFT code, started from r²SCAN+rVV10's, with searches for lower electronic states, 3 runs (1 to 47 atoms): 13 to 27 s each on one H100.", "single points in our DFT code, with searches for lower electronic states, by r²SCAN+rVV10 (46 atoms): 250 s on 16 vCPUs (AMD EPYC 9755).", "HSE06+rVV10 single point in our DFT code, started from r²SCAN+rVV10's, with searches for lower electronic states (46 atoms): 15 s on one H200.", "r²SCAN+rVV10 relaxation of the solid metal in our DFT code (2 atoms): 7 s on 8 vCPUs (AMD EPYC)."]}